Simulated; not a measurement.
{"property": "core-level binding energies and their shifts (XPS)", "surface": "bare Co(0001)", "species": "What this step leaves on the surface.", "step": "Dissociative adsorption, on bare Co(0001): Mo(CO)₆ dissociates at its bond to CO", "equation": "Mo(CO)₆ → Mo(CO)₅* + CO*", "notation": "A star marks what is bound to the surface. CO is carbonyl.", "molecules": ["Mo(CO)₆, hexacarbonylmolybdenum"], "structure_from": "r²SCAN+rVV10 in our DFT code relaxed it, after a search with a learned potential. Nothing here shows that the step occurs, and the product may have lower forms.", "series": ["Core levels after a step on several surfaces: Mo(CO)₆ dissociates at its bond to CO, changing the surface", "Core levels after a step on bare Co(0001): M(CO)₆ dissociates at its bond to CO, changing the central atom M", "Core levels after a step on bare Co(0001): MoL₆ dissociates at its bond to L, changing the ligand L"], "slab": "The slab was cut from the bulk crystal, with 4 atomic layers. The lowest 2 are held at the bulk's places. Here its cell has 64 Co, Mo, 6 C and 6 O in all, on 0.84 nm², which makes 1.19 of the added species per nm².", "definition": "A binding energy is the energy that takes one electron out of that atom's core shell, with the other electrons relaxed and the nuclei held, as in the main line of an X-ray photoelectron spectrum (XPS). It counts from the Fermi level. For a shift from a gas, the clean face's work function is added. A shift is this line less the other, so that a positive one is a higher binding energy. Its initial-state part is the change in the depth of the shell's Kohn–Sham level without a hole, and its final-state part is the rest, which is negative where the hole is better screened. Satellites, multiplets and vibrations are left out.", "method": "Plane-wave PAW DFT in VASP 6.6.1, in r²SCAN, RPBE and PBEsol, all on that one structure, with a cutoff of 450 eV, real-space projectors, Gaussian smearing of 0.15 eV, a shifted 3×3 mesh, and the Coulomb kernel cut off across the vacuum. The PAW files are Co, Mo_sv, C and O. Each energy is the difference of two self-consistent total energies, with and without the hole (ΔSCF). The hole is spherical and has no spin, and the rest of the core is frozen. The runs are spin-polarised, with a free moment. The electron goes to the Fermi level. Our own classical correction, for a charge and its mirror image with the calculated dipole, takes out the repulsion of the hole's periodic images. Charges are Bader's, from critic2, and count the hole's own. They're only a rough guide to a shift, since a hole makes its atom's basin swell, and the border between two atoms of one element moves easily. So a species' gain of Bader electrons overstates what the hole draws from the slab, most of all where its atom is bonded to the surface. A bond here is a distance within about 0.4 Å of the sum of two covalent radii.", "scale": "The calculation gives only differences, so each functional is made to match one measured line of each element, which no shift depends on: Mo 3d5/2 at 227.9 eV from the Fermi level in molybdenum (as given by the X-Ray Data Booklet); O 1s at 539.9 eV in H2O gas (as given by Ozaki et al., 2016); C 1s at 290.84 eV in CH4 gas (as given by Wang and Chong, 2025); Co 2p3/2 at 778.06 eV from the Fermi level in CoTe₂ (as given by Shelke et al., 2025).", "known_errors": "Our lab check was on faces of metals, clean and with atoms or small molecules. r²SCAN missed 19 measured shifts of the substrate's own top atoms by 0.07 eV on average, or 20% of their mean size (RPBE by 0.06 eV and PBEsol by 0.06 eV), and by 0.1 at most, and had the right sign in 15 of the 15 of 0.2 eV or more. It missed 34 binding energies by 0.20 eV on average, or 0.05% (RPBE by 0.26 eV and PBEsol by 0.27 eV), and by 0.7 at most. In a change of those from one species or surface to another it missed by 0.29 eV, or 23% of the changes' mean size. That met our own marks. It had no case like this one, with such a species on this sort of substrate, so these values' errors may be larger. A transition metal's own line in a compound is less sure: r²SCAN missed 6 measured shifts of Ti, Cr, Fe and Co between gases by 0.45 eV on average, or 18% (HSE06 by 0.30 eV). The scale of Mo and Co is set in a metallic crystal, and carries over to other materials less well. On such scales r²SCAN's binding energies of gases were off from measurements by -0.1 to +0.1 eV for Sn, -1.2 to -0.3 eV for Ti, -1.1 to -0.3 eV for Cr, +0.3 to +0.4 eV for Fe and +0.2 to +0.9 eV for Co (at most 0.3%), and no other element was tested. A distance between such a line and another element's has that error too, and shifts between like compounds should be surer. On the molecules by which we chose the PAW files, r²SCAN's shifts differed on average from those of all-electron PySCF, whose whole core relaxes, by 0.17 eV for Mo (3%; 4 molecules; 0.04 eV in the final-state part alone), 0.03 eV for O (2%; 8 molecules; 0.05 eV in the final-state part alone), 0.05 eV for C (1%; 10 molecules; 0.03 eV in the final-state part alone) and 0.04 eV for Co (5%; 2 molecules; 0.17 eV in the final-state part alone). In tests on Al, Cu or Ru, a line moved by 0.02 eV on average and 0.07 at most with the holes twice as far apart, at the same coverage (6 holes, in PBEsol); by 0.01 eV on average and 0.02 at most with a finer k-mesh (6 holes, in PBEsol); by 0.04 eV on average and 0.14 at most with a cutoff of 600 eV and exact projectors (6 holes, in r²SCAN). At the top of a tall species the holes' distance moved one by 0.11 eV. No thicker slab of a metal was tested. No shift of a surface species from a free molecule was checked against measurements, and such a one also has the error of the face's vacuum level. The lines are for this coverage, and include the field of the species in the other cells. In three PBEsol tests outside metals, a quarter of the coverage moved a line by 0.14 to 0.37 eV, or 14 to 27% of the species' change to the vacuum level. A line also depends on its structure: bonds 0.02 Å shorter moved one molecule's Hf 4f by 0.22 eV.", "substrate": {"about": "Its own lines are of a hole in a supercell of 36 atoms of the bulk crystal, at the slab's calculated lattice. The scales' crystals have lattices of their own, so even a pure metal's line can differ a little from the one that sets its scale.", "binding_energy_eV": {"Co 2p3/2": {"r²SCAN": 778.42, "RPBE": 778.29, "PBEsol": 778.35}}, "clean_face's_work_function_eV": {"r²SCAN": 5.01, "RPBE": 4.78, "PBEsol": 5.1}, "work_function_with_the_species_in_r²SCAN_eV": 5.5}, "lines": [{"line": "Mo 3d5/2", "atom": "Mo1", "which_is": "Mo in C5MoO5, bonded to 5 C, and to 3 Co of the surface", "atoms_like_it_with_itself": 1, "bond_lengths_ang": {"C": [1.99, 2.04, 2.04, 2.12, 2.14], "surface Co": [2.54, 2.67, 3.07]}, "height_over_the_clean_face's_outermost_heavy_atom_ang": 2.3, "binding_energy_eV": {"r²SCAN": 227.66, "RPBE": 227.67, "PBEsol": 227.62}, "shifts": [{"from": "free Mo(CO)6's Mo bonded to 6 C", "eV": {"r²SCAN": -2.17, "RPBE": -2.26, "PBEsol": -2.07}, "initial-state_part_in_r²SCAN_eV": 0.33, "final-state_part_in_r²SCAN_eV": -2.5}], "in_r²SCAN": {"bader_charge_without_and_with_the_hole_e": [1.23, 0.85], "species'_gain_of_bader_electrons_with_the_hole": 1.02, "correction_for_the_hole's_images_already_included_eV": -0.01}}, {"line": "O 1s", "atom": "O2", "which_is": "O in C5MoO5, bonded to C, and to Co of the surface", "atoms_like_it_with_itself": 2, "bond_lengths_ang": {"C": [1.22], "surface Co": [2.07]}, "height_over_the_clean_face's_outermost_heavy_atom_ang": 2.1, "binding_energy_eV": {"r²SCAN": 530.94, "RPBE": 530.93, "PBEsol": 531.05}, "shifts": [{"from": "free Mo(CO)6's O bonded to C", "eV": {"r²SCAN": -3.83, "RPBE": -3.86, "PBEsol": -3.64}, "initial-state_part_in_r²SCAN_eV": -0.76, "final-state_part_in_r²SCAN_eV": -3.07}], "in_r²SCAN": {"bader_charge_without_and_with_the_hole_e": [-1.14, -0.77], "species'_gain_of_bader_electrons_with_the_hole": 0.89, "range_of_the_like_atoms'_initial-state_shifts_from_this_one_eV": [0.0, 0.31], "correction_for_the_hole's_images_already_included_eV": 0.0}}, {"line": "C 1s", "atom": "C3", "which_is": "C in CO, bonded to O, and to 3 Co of the surface", "atoms_like_it_with_itself": 1, "bond_lengths_ang": {"O": [1.18], "surface Co": [1.95, 1.97, 2.01]}, "height_over_the_clean_face's_outermost_heavy_atom_ang": 1.5, "binding_energy_eV": {"r²SCAN": 285.24, "RPBE": 285.13, "PBEsol": 285.33}, "shifts": [{"from": "free Mo(CO)6's C bonded to O and Mo", "eV": {"r²SCAN": -3.15, "RPBE": -3.15, "PBEsol": -2.97}, "initial-state_part_in_r²SCAN_eV": -0.23, "final-state_part_in_r²SCAN_eV": -2.92}], "in_r²SCAN": {"bader_charge_without_and_with_the_hole_e": [0.59, -0.07], "species'_gain_of_bader_electrons_with_the_hole": 1.13, "moment_without_and_with_the_hole_muB": [-0.05, -0.14], "correction_for_the_hole's_images_already_included_eV": 0.0}}, {"line": "C 1s", "atom": "C4", "which_is": "C in C5MoO5, bonded to O and Mo, and to 3 Co of the surface", "atoms_like_it_with_itself": 1, "bond_lengths_ang": {"O": [1.22], "Mo": [2.14], "surface Co": [2.0, 2.15, 2.25]}, "height_over_the_clean_face's_outermost_heavy_atom_ang": 1.7, "binding_energy_eV": {"r²SCAN": 285.2, "RPBE": 285.21, "PBEsol": 285.42}, "shifts": [{"from": "free Mo(CO)6's C bonded to O and Mo", "eV": {"r²SCAN": -3.18, "RPBE": -3.06, "PBEsol": -2.88}, "initial-state_part_in_r²SCAN_eV": 0.04, "final-state_part_in_r²SCAN_eV": -3.22}], "in_r²SCAN": {"bader_charge_without_and_with_the_hole_e": [0.41, -0.25], "species'_gain_of_bader_electrons_with_the_hole": 1.08, "moment_without_and_with_the_hole_muB": [-0.07, -0.16], "correction_for_the_hole's_images_already_included_eV": 0.0}}, {"line": "C 1s", "atom": "C5", "which_is": "C in C5MoO5, bonded to O and Mo, and to 2 Co of the surface", "atoms_like_it_with_itself": 1, "bond_lengths_ang": {"O": [1.21], "Mo": [2.12], "surface Co": [1.97, 2.29]}, "height_over_the_clean_face's_outermost_heavy_atom_ang": 1.8, "binding_energy_eV": {"r²SCAN": 285.5, "RPBE": 285.42, "PBEsol": 285.63}, "shifts": [{"from": "free Mo(CO)6's C bonded to O and Mo", "eV": {"r²SCAN": -2.88, "RPBE": -2.85, "PBEsol": -2.67}, "initial-state_part_in_r²SCAN_eV": 0.25, "final-state_part_in_r²SCAN_eV": -3.13}], "in_r²SCAN": {"bader_charge_without_and_with_the_hole_e": [0.52, -0.18], "species'_gain_of_bader_electrons_with_the_hole": 1.07, "correction_for_the_hole's_images_already_included_eV": 0.0}}, {"line": "O 1s", "atom": "O6", "which_is": "O in CO, bonded to C", "atoms_like_it_with_itself": 1, "bond_lengths_ang": {"C": [1.18]}, "height_over_the_clean_face's_outermost_heavy_atom_ang": 2.6, "binding_energy_eV": {"r²SCAN": 530.74, "RPBE": 530.67, "PBEsol": 530.75}, "shifts": [{"from": "free Mo(CO)6's O bonded to C", "eV": {"r²SCAN": -4.04, "RPBE": -4.12, "PBEsol": -3.94}, "initial-state_part_in_r²SCAN_eV": -0.99, "final-state_part_in_r²SCAN_eV": -3.05}], "in_r²SCAN": {"bader_charge_without_and_with_the_hole_e": [-1.08, -0.72], "species'_gain_of_bader_electrons_with_the_hole": 0.97, "correction_for_the_hole's_images_already_included_eV": 0.0}}, {"line": "C 1s", "atom": "C7", "which_is": "C in C5MoO5, bonded to O and Mo", "atoms_like_it_with_itself": 3, "bond_lengths_ang": {"O": [1.14], "Mo": [2.04]}, "height_over_the_clean_face's_outermost_heavy_atom_ang": 3.1, "binding_energy_eV": {"r²SCAN": 285.82, "RPBE": 285.62, "PBEsol": 285.83}, "shifts": [{"from": "free Mo(CO)6's C bonded to O and Mo", "eV": {"r²SCAN": -2.56, "RPBE": -2.66, "PBEsol": -2.47}, "initial-state_part_in_r²SCAN_eV": -0.05, "final-state_part_in_r²SCAN_eV": -2.51}], "in_r²SCAN": {"bader_charge_without_and_with_the_hole_e": [0.91, 0.27], "species'_gain_of_bader_electrons_with_the_hole": 0.95, "moment_without_and_with_the_hole_muB": [0.01, 0.17], "range_of_the_like_atoms'_initial-state_shifts_from_this_one_eV": [-0.24, 0.04], "correction_for_the_hole's_images_already_included_eV": 0.0}}, {"line": "O 1s", "atom": "O8", "which_is": "O in C5MoO5, bonded to C", "atoms_like_it_with_itself": 3, "bond_lengths_ang": {"C": [1.14]}, "height_over_the_clean_face's_outermost_heavy_atom_ang": 3.6, "binding_energy_eV": {"r²SCAN": 532.37, "RPBE": 532.28, "PBEsol": 532.34}, "shifts": [{"from": "free Mo(CO)6's O bonded to C", "eV": {"r²SCAN": -2.4, "RPBE": -2.51, "PBEsol": -2.35}, "initial-state_part_in_r²SCAN_eV": -0.16, "final-state_part_in_r²SCAN_eV": -2.24}], "in_r²SCAN": {"bader_charge_without_and_with_the_hole_e": [-1.13, -0.72], "species'_gain_of_bader_electrons_with_the_hole": 0.9, "range_of_the_like_atoms'_initial-state_shifts_from_this_one_eV": [-0.3, 0.07], "correction_for_the_hole's_images_already_included_eV": -0.02}}, {"line": "Co 2p3/2", "atom": "Co9", "which_is": "surface Co bonded to 9 Co, and to C and Mo of the species", "atoms_like_it_with_itself": 3, "bond_lengths_ang": {"Co": "2.41 to 2.53", "species C": [2.25], "species Mo": [2.67]}, "height_over_the_clean_face's_outermost_heavy_atom_ang": 0.1, "doubt": "The atom has a moment, so its measured line is split by the hole's spin, and this is only about the mean of those parts.", "binding_energy_eV": {"r²SCAN": 778.35, "RPBE": 778.18, "PBEsol": 778.23}, "shifts": [{"from": "the substrate's own line", "eV": {"r²SCAN": -0.07, "RPBE": -0.12, "PBEsol": -0.12}, "initial-state_part_in_r²SCAN_eV": -0.04, "final-state_part_in_r²SCAN_eV": -0.03}], "in_r²SCAN": {"bader_charge_without_and_with_the_hole_e": [0.01, -0.09], "moment_without_and_with_the_hole_muB": [1.75, 0.41], "range_of_the_like_atoms'_initial-state_shifts_from_this_one_eV": [-0.04, 0.04], "correction_for_the_hole's_images_already_included_eV": 0.0}}, {"line": "Co 2p3/2", "atom": "Co10", "which_is": "surface Co bonded to 9 Co, and to O and C of the species", "atoms_like_it_with_itself": 2, "bond_lengths_ang": {"Co": "2.40 to 2.53", "species O": [2.07], "species C": [2.15]}, "height_over_the_clean_face's_outermost_heavy_atom_ang": 0.0, "doubt": "The atom has a moment, so its measured line is split by the hole's spin, and this is only about the mean of those parts.", "binding_energy_eV": {"r²SCAN": 778.38, "RPBE": 778.21, "PBEsol": 778.26}, "shifts": [{"from": "the substrate's own line", "eV": {"r²SCAN": -0.04, "RPBE": -0.08, "PBEsol": -0.09}, "initial-state_part_in_r²SCAN_eV": -0.11, "final-state_part_in_r²SCAN_eV": 0.07}], "in_r²SCAN": {"bader_charge_without_and_with_the_hole_e": [0.17, 0.05], "moment_without_and_with_the_hole_muB": [1.73, 0.47], "correction_for_the_hole's_images_already_included_eV": 0.0}}, {"line": "Co 2p3/2", "atom": "Co11", "which_is": "surface Co bonded to 9 Co, and to C of the species", "atoms_like_it_with_itself": 3, "bond_lengths_ang": {"Co": "2.42 to 2.47", "species C": [1.97]}, "height_over_the_clean_face's_outermost_heavy_atom_ang": 0.1, "doubt": "The atom has a moment, so its measured line is split by the hole's spin, and this is only about the mean of those parts.", "binding_energy_eV": {"r²SCAN": 778.31, "RPBE": 778.14, "PBEsol": 778.19}, "shifts": [{"from": "the substrate's own line", "eV": {"r²SCAN": -0.11, "RPBE": -0.15, "PBEsol": -0.16}, "initial-state_part_in_r²SCAN_eV": -0.14, "final-state_part_in_r²SCAN_eV": 0.03}], "in_r²SCAN": {"bader_charge_without_and_with_the_hole_e": [0.08, -0.03], "moment_without_and_with_the_hole_muB": [1.63, 0.33], "range_of_the_like_atoms'_initial-state_shifts_from_this_one_eV": [-0.02, 0.03], "correction_for_the_hole's_images_already_included_eV": 0.0}}], "agreement_of_the_functionals": {"shifts_whose_sign_they_agree_on": 9, "shifts_whose_sign_they_disagree_on": 0, "other_shifts_within_0.1_eV_of_zero_in_one_or_more": 2, "their_mean_span": "0.16 eV, or 7% of the shifts' mean size"}, "clean_face's_top_atoms'_binding_energies_in_r²SCAN_eV": ["Co bonded to 9 Co, 0.0 Å deep: 778.28", "Co bonded to 12 Co, 1.9 Å deep: 778.47"], "structure": {"about": "In Å, with z along the outward normal. The atoms with lines are numbered, and the rest of the species and the slab's nearest atoms follow.", "cell_ang": [[9.853, 0.0, 0.0], [-4.927, 8.533, 0.0], [0.0, 0.0, 21.0]], "atoms": ["Mo1 0.00 0.00 0.00", "O2 0.61 3.10 -0.22", "C3 -3.29 -1.63 -0.84", "C4 0.57 1.96 -0.65", "C5 1.13 -1.71 -0.55", "O6 -3.49 -1.72 0.32", "C7 -1.51 1.09 0.84", "O8 -2.37 1.66 1.32", "Co9 -0.80 1.17 -2.26", "Co10 0.46 3.37 -2.26", "Co11 -4.48 -0.94 -2.25", "O 1.69 -2.71 -0.18", "C -0.69 -1.41 1.30", "O -1.01 -2.19 2.07", "C 1.35 0.43 1.40", "O 2.17 0.68 2.16", "Co -2.01 -0.94 -2.12", "Co 0.47 -1.01 -2.28", "Co 1.66 1.17 -2.13", "Co -3.23 -3.06 -2.25", "Co 1.72 -3.12 -2.25", "Co 1.68 4.03 -4.23", "Co -0.77 -0.25 -4.20", "Co -3.23 -0.25 -4.20", "Co 0.47 1.89 -4.19", "Co -0.76 4.01 -4.25", "Co -0.77 5.46 -2.38", "Co -2.00 1.88 -4.25", "Co -5.70 -0.25 -4.24", "Co -3.23 1.19 -2.32", "Co -6.91 -0.93 -2.35", "Co -4.46 -2.37 -4.24", "Co -2.02 3.30 -2.36", "Co -5.72 1.18 -2.32", "Co 2.93 3.31 -2.34", "Co -0.80 -3.09 -2.34", "Co -4.47 1.88 -4.25", "Co -2.01 -2.36 -4.22", "Co -8.17 -0.23 -4.24", "Co 2.90 1.88 -4.22"]}, "run_times": ["the ground state of a slab in VASP, in PBEsol and then RPBE and then r²SCAN (77 atoms): 9,800 s on 16 vCPUs (AMD EPYC).", "a core hole of a slab in VASP, in PBEsol and then RPBE and then r²SCAN, 11 runs (77 atoms): 4,518 to 12,413 s each on 16 vCPUs (AMD EPYC, Intel Xeon)."]}